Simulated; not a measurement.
{"material": "amorphous SiO₂/largely crystalline HfO₂ with an oxide layer of 50% Al and 50% Mg, at 3.6×10¹⁴ cations/cm²", "family": "thinner and thicker dipole layers between amorphous silica and largely crystalline hafnia", "design": {"dopant": "Mg", "codopant": "Al", "share": 50, "cations": 4}, "added_cations_1e14_per_cm2": {"Al": 1.81, "Mg": 1.81}, "method": "Learned potentials made this structure. NEP89 quenched the two films, and PET-MAD relaxed them, and then, with every mass set to 25 u, melted the middle of the stack at 5000 K, held it at 3200 K for 4.5 ps, cooled it to 1400 K in 9 ps and then to 100 K, and relaxed it. r²SCAN at 500 eV (PAW, Γ point, dipole correction) then relaxed it for up to 12 steps, towards 0.12 eV/Å. Atoms tagged 0 stayed where the potentials put them, and those tagged 2 moved as one body. The undoped stacks' and crystalline oxides' values were calculated beforehand in the DFT code, with the same PAW files. A threshold shift is the vacuum step of a blank, which is the same stack with a layer of HfO₂, less this stack's. The blank's layer has as many cations as this one. What HSE06 adds to the blank is taken from a blank with eight. No cell was tested for whether bonds still join the silica to the hafnia.", "check_against_measurements": "At this dose the method failed its check. With La, Al and Y, mean shifts from the blank were 0.165 V off, where predicting no shift gives 0.166, though the three came out in the measured order. From the stack with no layer, which wasn't the check's zero, they were 0.05 V off. The measured values were interpolated or scaled from other doses, and the other elements and quantities are unchecked at this one. Measured with Al alone, in other stacks: +40 mV for each 10¹⁴/cm² (Suarez-Segovia et al., IEEE Electron Device Letters), and +0.12 V for 0.56 nm of its oxide (Zheng et al., IEEE Transactions on Electron Devices, 2022). Measured with Mg alone, in other stacks: −0.2 V (Ritzenthaler et al., ICICDT 2015) and −0.5 V (Sato et al., VLSI Symposium 2008), both at unknown doses.", "limits": "There is no silicon channel, gate metal or fixed charge, and the layer was put at the interface by hand. The potentials have no explicit long-range electrostatics. PET-MAD's energies favour large dipoles more than r²SCAN's do, so it probably exaggerates differences between layers. The slab's free faces can set its gap. The melt's height is fixed by an assumed volume for each oxide, which the added thickness mostly repeats.", "note": "This is one small glass. Its step scatters from glass to glass by 0.6 to 1.2 V, depending on the layer, so only the mean of many is a prediction. A state's shares are as the DFT code divides it among the atoms, and another division would give other shares.", "zero_of_the_shifts": "The blank only adds HfO₂ to HfO₂, which should shift nothing, yet its vacuum step lies 0.21 ± 0.05 V from that of the stack with no layer, for an unknown cause. So the zero of these shifts is unsure by about that much, and those from the blank were mostly more negative than the measured ones. This layer's mean shift is negative from the blank and positive from the stack with no layer, so the calculation doesn't show which way it moves a threshold.", "threshold_shift_of_all_cells_V": {"mean": -0.054, "standard_error": 0.075, "cells": 126, "mean_from_the_stack_with_no_layer": 0.156}, "r2SCAN": {"vacuum_step_hafnia_less_silica_eV": -0.308, "slab_gap_eV": 4.064, "highest_filled_state_shares": {"O": 0.95, "Si": 0.0, "Hf": 0.04, "Mg": 0.0, "Al": 0.01}, "lowest_empty_state_shares": {"O": 0.44, "Si": 0.0, "Hf": 0.56, "Mg": 0.0, "Al": 0.0}, "threshold_shift_V": -0.963, "largest_force_left_eV_per_angstrom": 0.068, "dopants": {"Al": {"effective_coordination_number": 3.94, "oxygen_bond_angstrom": 1.765, "share_of_its_oxygens_on_Si": 0.12, "share_of_its_oxygens_on_Hf": 0.88}, "Mg": {"effective_coordination_number": 3.56, "oxygen_bond_angstrom": 1.977, "share_of_its_oxygens_on_Si": 0.62, "share_of_its_oxygens_on_Hf": 0.5}}, "Si_O_Si_bridges": 45, "oxygens_on_one_Si": 6, "O_O_bonds": 0}, "structure_from_the_learned_potentials": {"cell_angstrom": [10.5, 10.5, 28.0], "elements": "O Si O O O Si Si Si Si O O Si O O O O Si O O O O O O Si O Si O O O O O Si O O O O Si O O Si O O Si O Si Si O O O Si Si Si Si O Si Si O Si O O O Si Si O O O O O O O O O O Hf O O O Hf Hf Hf O O O Hf O O O O Hf Hf Hf Hf O Hf Hf O O O O O Hf Hf O O O Hf Hf Hf O O O O O O O Hf O O O O O O O Hf O O Hf Hf Hf O O Hf O O O O Hf O O O O O O Hf O O O Mg O O Al Mg Al", "tags": "100111011111110000011000110101110111101010111000010100011101000001110001222211122121211111112122112221212221222211121112211212122111221122112212111111111", "positions_angstrom": [[5.077, 9.714, 12.508], [4.524, 10.298, 6.119], [1.972, 4.996, 6.665], [3.44, 0.036, 10.169], [1.865, 4.614, 11.11], [4.915, 0.718, 13.028], [3.104, 3.962, 7.235], [9.917, 6.645, 12.683], [5.725, 8.731, 11.419], [1.073, 8.816, 10.197], [8.607, 5.774, 13.069], [0.955, 9.693, 11.556], [3.208, 2.571, 10.419], [7.424, 2.647, 10.302], [4.598, 0.019, 7.757], [3.506, 0.895, 5.455], [0.924, 6.164, 7.13], [7.426, 4.479, 6.512], [9.435, 8.549, 8.829], [10.34, 3.28, 12.094], [7.355, 8.916, 11.636], [1.912, 10.171, 7.06], [0.801, 6.593, 8.699], [9.848, 1.529, 6.463], [1.788, 9.019, 12.728], [7.377, 4.966, 12.514], [3.828, 8.836, 5.894], [8.058, 0.972, 12.362], [4.62, 3.964, 6.568], [3.354, 1.169, 12.712], [1.878, 3.599, 13.822], [0.053, 7.665, 9.681], [3.237, 8.404, 8.413], [5.604, 1.688, 11.899], [2.017, 6.243, 18.608], [3.608, 5.804, 13.608], [2.84, 1.186, 11.121], [7.57, 10.186, 7.712], [5.988, 5.396, 13.169], [2.565, 8.672, 6.939], [9.896, 9.75, 12.054], [9.697, 3.078, 6.87], [7.094, 2.17, 11.781], [5.081, 7.302, 11.732], [4.632, 5.896, 12.372], [2.15, 1.126, 6.338], [9.974, 0.565, 7.776], [9.91, 5.659, 6.746], [6.497, 2.114, 7.099], [3.189, 4.185, 10.288], [7.138, 0.727, 6.528], [8.446, 10.1, 11.517], [8.919, 4.444, 7.218], [8.658, 4.427, 8.836], [4.135, 9.626, 9.042], [7.352, 4.151, 9.699], [5.424, 9.05, 9.86], [1.087, 4.147, 12.474], [6.092, 4.233, 8.714], [1.289, 0.763, 11.25], [2.488, 2.455, 7.234], [8.942, 10.105, 8.594], [6.124, 3.7, 7.171], [1.508, 7.546, 6.456], [8.492, 1.073, 5.684], [7.261, 5.182, 10.921], [8.573, 0.189, 10.035], [9.98, 6.958, 11.063], [3.309, 4.565, 8.7], [6.03, 0.002, 5.583], [0.724, 1.404, 5.606], [4.386, 4.892, 11.118], [3.575, 2.763, 20.727], [5.325, 3.88, 21.008], [0.078, 5.29, 20.526], [5.318, 5.251, 22.477], [5.044, 3.634, 14.978], [7.102, 0.233, 18.384], [6.9, 5.198, 18.352], [7.078, 1.297, 22.117], [7.076, 0.04, 20.536], [0.307, 1.906, 17.01], [1.824, 0.0, 22.489], [5.527, 2.183, 16.171], [7.072, 8.014, 20.718], [5.438, 6.798, 15.532], [1.834, 0.154, 18.623], [5.26, 4.027, 18.921], [1.7, 5.366, 15.146], [3.768, 0.158, 18.031], [0.282, 5.381, 18.328], [0.948, 8.858, 14.553], [3.563, 5.291, 20.526], [8.744, 2.769, 16.991], [8.829, 3.878, 21.011], [8.822, 5.253, 22.478], [7.024, 9.356, 16.826], [7.397, 1.366, 16.64], [8.83, 0.001, 22.488], [5.326, 0.001, 22.491], [5.323, 9.131, 21.018], [3.584, 5.149, 18.353], [3.572, 0.039, 20.534], [3.901, 9.197, 16.759], [0.078, 2.764, 20.728], [3.569, 6.542, 22.112], [1.826, 3.881, 21.014], [0.536, 1.586, 18.904], [0.077, 0.041, 20.53], [0.071, 8.015, 20.721], [5.329, 2.444, 22.537], [1.818, 7.694, 22.541], [8.88, 4.308, 18.706], [5.058, 6.456, 18.296], [5.407, 9.389, 18.894], [3.576, 1.294, 22.117], [7.555, 3.352, 12.825], [8.695, 9.348, 18.892], [8.916, 1.577, 18.672], [1.828, 2.443, 22.545], [5.323, 7.691, 22.539], [9.935, 7.828, 13.739], [5.368, 0.96, 14.507], [7.07, 6.544, 22.107], [5.421, 1.37, 18.177], [7.068, 5.29, 20.522], [5.491, 8.019, 17.038], [8.823, 9.132, 21.014], [0.077, 1.292, 22.118], [7.035, 3.886, 16.836], [3.33, 5.065, 16.281], [8.836, 8.373, 17.219], [7.079, 2.765, 20.724], [8.819, 7.694, 22.538], [1.303, 0.436, 14.702], [1.606, 3.523, 18.917], [1.821, 9.132, 21.015], [3.571, 8.014, 20.727], [3.577, 1.578, 16.47], [7.457, 6.883, 17.476], [1.822, 5.252, 22.488], [8.826, 2.444, 22.544], [9.32, 2.036, 15.099], [0.071, 6.546, 22.111], [10.131, 7.105, 17.836], [1.727, 7.303, 15.354], [9.981, 9.603, 15.948], [2.671, 1.856, 14.689], [0.662, 5.643, 13.129], [0.328, 4.728, 16.392], [4.711, 5.331, 15.026], [9.301, 2.342, 13.293], [10.438, 0.816, 15.698]]}, "structure_after_r2SCAN": {"cell_angstrom": [10.5, 10.5, 28.0], "elements": "O Si O O O Si Si Si Si O O Si O O O O Si O O O O O O Si O Si O O O O O Si O O O O Si O O Si O O Si O Si Si O O O Si Si Si Si O Si Si O Si O O O Si Si O O O O O O O O O O Hf O O O Hf Hf Hf O O O Hf O O O O Hf Hf Hf Hf O Hf Hf O O O O O Hf Hf O O O Hf Hf Hf O O O O O O O Hf O O O O O O O Hf O O Hf Hf Hf O O Hf O O O O Hf O O O O O O Hf O O O Mg O O Al Mg Al", "tags": "100111011111110000011000110101110111101010111000010100011101000001110001222211122121211111112122112221212221222211121112211212122111221122112212111111111", "positions_angstrom": [[5.095, 9.771, 12.495], [4.524, 10.298, 6.119], [1.972, 4.996, 6.665], [3.43, 0.053, 10.144], [1.876, 4.678, 11.074], [4.876, 0.767, 13.023], [3.104, 3.962, 7.235], [9.905, 6.697, 12.669], [5.729, 8.768, 11.416], [1.064, 8.828, 10.192], [8.595, 5.836, 13.067], [0.945, 9.733, 11.535], [3.197, 2.593, 10.398], [7.404, 2.666, 10.305], [4.598, 0.019, 7.757], [3.506, 0.895, 5.455], [0.924, 6.164, 7.13], [7.426, 4.479, 6.512], [9.435, 8.549, 8.829], [10.326, 3.368, 12.007], [7.358, 8.942, 11.623], [1.912, 10.171, 7.06], [0.801, 6.593, 8.699], [9.848, 1.529, 6.463], [1.797, 9.083, 12.704], [7.378, 5.018, 12.497], [3.828, 8.836, 5.894], [8.039, 1.007, 12.345], [4.62, 3.964, 6.568], [3.321, 1.188, 12.668], [1.861, 3.65, 13.762], [0.052, 7.672, 9.68], [3.237, 8.404, 8.413], [5.579, 1.759, 11.921], [1.977, 6.368, 18.502], [3.581, 5.854, 13.541], [2.818, 1.206, 11.085], [7.57, 10.186, 7.712], [5.988, 5.459, 13.136], [2.565, 8.672, 6.939], [9.893, 9.799, 12.05], [9.697, 3.078, 6.87], [7.074, 2.214, 11.792], [5.064, 7.345, 11.696], [4.632, 5.934, 12.334], [2.15, 1.126, 6.338], [9.974, 0.565, 7.776], [9.91, 5.659, 6.746], [6.497, 2.114, 7.099], [3.198, 4.206, 10.284], [7.138, 0.727, 6.528], [8.44, 10.134, 11.512], [8.919, 4.444, 7.218], [8.658, 4.427, 8.836], [4.135, 9.626, 9.042], [7.351, 4.165, 9.701], [5.435, 9.08, 9.85], [1.081, 4.21, 12.423], [6.092, 4.233, 8.714], [1.262, 0.796, 11.182], [2.488, 2.455, 7.234], [8.942, 10.105, 8.594], [6.124, 3.7, 7.171], [1.508, 7.546, 6.456], [8.492, 1.073, 5.684], [7.273, 5.222, 10.899], [8.581, 0.207, 10.025], [9.954, 6.979, 11.046], [3.309, 4.565, 8.7], [6.03, 0.002, 5.583], [0.724, 1.404, 5.606], [4.409, 4.905, 11.095], [3.55, 2.903, 20.631], [5.3, 4.02, 20.912], [0.054, 5.43, 20.43], [5.294, 5.391, 22.381], [5.015, 3.736, 14.923], [7.09, 0.363, 18.296], [6.868, 5.339, 18.259], [7.053, 1.437, 22.022], [7.051, 0.18, 20.44], [0.299, 2.012, 16.93], [1.799, 0.141, 22.394], [5.484, 2.316, 16.155], [7.048, 8.154, 20.623], [5.361, 6.932, 15.434], [1.802, 0.261, 18.552], [5.233, 4.158, 18.807], [1.669, 5.432, 15.092], [3.742, 0.271, 17.996], [0.244, 5.508, 18.244], [0.949, 8.938, 14.537], [3.539, 5.431, 20.43], [8.724, 2.9, 16.906], [8.804, 4.019, 20.915], [8.797, 5.394, 22.382], [6.999, 9.503, 16.716], [7.359, 1.516, 16.558], [8.806, 0.141, 22.392], [5.301, 0.142, 22.395], [5.298, 9.272, 20.922], [3.55, 5.28, 18.274], [3.547, 0.179, 20.438], [3.855, 9.338, 16.689], [0.053, 2.904, 20.633], [3.544, 6.682, 22.016], [1.801, 4.021, 20.919], [0.519, 1.711, 18.823], [0.052, 0.181, 20.434], [0.047, 8.155, 20.626], [5.304, 2.584, 22.441], [1.793, 7.834, 22.445], [8.849, 4.438, 18.618], [5.019, 6.586, 18.184], [5.393, 9.504, 18.8], [3.552, 1.434, 22.022], [7.564, 3.405, 12.805], [8.681, 9.469, 18.786], [8.894, 1.712, 18.584], [1.803, 2.584, 22.449], [5.298, 7.831, 22.444], [9.947, 7.894, 13.705], [5.26, 1.038, 14.514], [7.046, 6.684, 22.011], [5.405, 1.491, 18.143], [7.043, 5.43, 20.426], [5.461, 8.161, 16.939], [8.799, 9.272, 20.918], [0.053, 1.433, 22.022], [7.029, 4.039, 16.738], [3.299, 5.143, 16.208], [8.788, 8.494, 17.12], [7.055, 2.905, 20.628], [8.794, 7.834, 22.442], [1.299, 0.536, 14.633], [1.585, 3.655, 18.824], [1.796, 9.272, 20.919], [3.546, 8.155, 20.632], [3.535, 1.728, 16.473], [7.399, 7.03, 17.384], [1.797, 5.392, 22.392], [8.802, 2.584, 22.448], [9.314, 2.128, 15.021], [0.047, 6.686, 22.015], [10.083, 7.2, 17.679], [1.71, 7.364, 15.304], [9.975, 9.711, 15.87], [2.668, 1.948, 14.673], [0.656, 5.7, 13.083], [0.276, 4.806, 16.307], [4.674, 5.43, 14.976], [9.347, 2.372, 13.211], [10.436, 0.919, 15.627]]}, "run_times": ["melt and quench of 2 cells with the learned potential PET-MAD, 64 runs (153 atoms): 1,910 to 5,342 s each on 4 vCPUs (AMD EPYC, Intel Xeon).", "r²SCAN relaxation, 128 runs (153 atoms): 105 to 599 s each on 16 vCPUs (AMD EPYC, Intel Xeon).", "HSE06 single point, 3 runs (153 atoms): 315 to 392 s each on 16 vCPUs (AMD EPYC)."]}